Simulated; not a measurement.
{"film": "amorphous In–Ga–Zn oxide (In:Ga:Zn = 4:1:1)", "defect": "one or two trapped holes", "series": "Trapped holes in amorphous In–Ga–Zn oxide (In:Ga:Zn = 4:1:1), from site to site", "method": "Plane-wave PAW DFT in our DFT code, at the one k-point (¼, ¼, ¼) and at the film's own fixed lattice. r²SCAN found the structures, with the middle of a smooth cutoff at 330 eV in the searches and then at 540 eV. HSE06, DD-PBE0 and HISS are single points at those structures, at 510 eV. DD-PBE0 has 1/ε∞ = 0.257 of exact exchange, by the film's calculated ε∞, and HISS is a double range-separated hybrid. An even number of electrons was relaxed without spin, and then tested for a lower magnetic state in r²SCAN, but not in the hybrids. \"HSE06, relaxed\" is no single point, but has each structure converged again in HSE06. At each charge DFT relaxed starting structures about the site. Where a first round of those gave a form of the wanted sort, with an even number of electrons, a learned potential proposed more. The lowest form of that sort was taken, which needn't be the lowest in the cell. Where hops were searched, it then settled, step by step, into any lower minimum that it reaches with its charge kept, either over less than 0.2 eV or, if that minimum is no hop away, by a way no higher than its lowest hop. The film wasn't annealed about it. No atom comes or goes, and charge 0 is the perfect film. At +2 two O are bonded, as a peroxide. The first starts lay within about 3.5 Å of the chosen O, and were followed wherever they relaxed to. At +1 one hole is trapped, within 4.2 Å of the chosen O, and may lie on other atoms. A single hole counts as trapped if two atoms have at least 0.45 of its spin in r²SCAN, by Hirshfeld's moments. r²SCAN tends to spread a hole, and to distort the film too little about it. It may find none where a hybrid would, and the hybrids' single points may bind one too weakly. That, or a missed form, would make the correlation energy U too low. So a hole was also relaxed in HSE06 directly, with the metals pushed back from one O near the defect, and the spin set there. It began from r²SCAN's lowest minimum, or from the form with no hole, and r²SCAN's starts may include its result. In \"HSE06, relaxed\", levels and comparisons between sites take the lower of the two forms, unless that hole went over 4.2 Å away. Where it's over 0.1 eV the lower, those comparisons leave out the other methods' values that involve this charge, as a film's means always do. They leave out those values in every method where HSE06's hole didn't stay at the defect, and r²SCAN's lies over 0.2 eV above one that spread or went elsewhere. A formation energy has the Fermi level at the same method's conduction edge and has Kumagai and Oba's correction for a charge's images. A level (q/q′) is the Fermi level at which those charges' lowest forms tie. Unless they say otherwise, levels are counted from the same method's conduction edge in the perfect cell, with its atoms at rest, so a positive one is in the band. The valence edge is that cell's highest filled level, and a level under it means that the holes would rather be in the band. Two charges' forms may lie at different places, and what is calculated from both then includes the energy of that move. The edges are from a 2×2×2 mesh through Γ. Electrons that spread over more than a quarter of the atoms are the band's, and give no value. Atoms' charges and spins, lengths and harmonic wavenumbers are r²SCAN's, the last with all but the defect's own atoms held. A free energy adds the ideal gases, those atoms' modes and an O₂'s spin states, less the chosen O's three modes for each O of the film that those atoms include or replace, and no other change in the film's vibrations or edges. To see whether the glass itself had relaxed, each of r²SCAN's forms was undone and relaxed, which can miss a gain. A form one hop away wasn't, and may include one. It's the end of a hop that was recorded, and others may end lower. In, Ga and Zn count as bonded to O, F or N within 2.65, 2.35 and 2.5 Å, and to Cl within 0.35 more. Two anions are bonded within 2.1 Å, or 2.3 with Cl. A metal's count of O leaves out an added O₂. Its bond to O is broken or made if it passes that length by 0.15 Å on both sides. Coordinates are in Å from the middle of the defect's anions, or from the O that has most of a lone hole, as are a form's distances to the chosen site and to other forms. The film's change leaves out any atom that is added or taken out, with its bonds.", "film's_making": "The film is modelled by 7 cubic, periodic and stoichiometric cells of 174 atoms, with no surface and no hydrogen of their own. A learned potential cooled each from a melt, at 10 K/ps from 1,900 to 700 K, at no pressure. 1 more of this film's cells was dropped for beginning to crystallise. r²SCAN relaxed the cells to zero pressure, though a cube keeps a shear stress of about 1 GPa, and aged them: it put a vacancy (neutral, and +2) or a proton at each O, or a hydride beside each metal atom, relaxed, undid that and relaxed again, and kept any form that was over 0.04 eV lower with no O–O or metal–metal bond. A wider search can still find lower ones. A sputtered or ALD film isn't made so, and its structure may differ.", "known_errors": "At 30 sites of ten such defects in three compositions, r²SCAN's search was repeated with up to twice the starts and other random shakes. Of their 55 forms, 51 kept their energy within 0.05 eV. The other four differed by 0.3 to 0.5 eV (20 to 35% of r²SCAN's mean gap), two each way, so a search can miss a lower form. In cells four times as large, relaxed again in r²SCAN at the lower cutoff and with no new search, 55 formation energies moved by 0.13 eV, and 39 levels by 0.12 (root mean squares; both about 9% of that gap). Those of charged added O, of two holes and of two trapped electrons moved by up to 0.5. One lone hole spread further there. At the same structures, 16 r²SCAN levels differed in VASP by 0.04 eV, and 47 formation energies by 0.08 (root mean squares; 3 and 6% of that gap). From each method's conduction edge, 27 two-electron levels of added O, and of N, F or Cl in an O's place, lay on average 0.60 eV higher in r²SCAN than in the RPA with G₀W₀'s edge, and 0.42 higher in HSE06 (20 and 14% of G₀W₀'s gap). DD-PBE0's and HISS's differed from the RPA's by 2 and 4% of it (root mean squares).", "lab_check": "No energy or level of this defect in an amorphous film was compared with a measurement, so those and their trends with composition are unchecked. We found no sound measured energy of a peroxide of In, Ga or Zn. In crystals, the enthalpies of making Li₂O₂, SrO₂ and BaO₂ from their metals' oxides and O₂ were compared with measured ones, at 298 K and with r²SCAN's harmonic modes. HSE06's were too high by 0.29 eV for each added O (a root mean square; 49% of their size), which misses our bar of 0.2 eV, DD-PBE0's by 49%, HISS's by 41% and r²SCAN's by 27%. HSE06's changes between metals were off by 17% of the measured changes, within our bar of 50%. In crystalline β-Ga₂O₃ a spin resonance is put down to a hole that traps itself on one O, though that is disputed. r²SCAN's search found none there, which is a miss. HSE06's direct relaxation was added after that, and so doesn't count, but traps one, with its level 0.14 eV (3% of the gap) over the valence edge. HSE06's gap of amorphous InGaZnO₄ is 21% under measured ones, and DD-PBE0's and HISS's are 8 to 9% over.", "cell": {"atoms": "In48 Ga12 Zn12 O102", "side_Å": 13.17, "film's_density_g/cm³": 6.37}, "site": "cell 6, site 152, an O that was chosen for having the largest share of its cell's highest filled level in r²SCAN", "that_O_in_the_perfect_film": {"its_metals_(and_how_many_O_each_has)": "Zn at 1.91 Å (4 O), Zn at 1.91 Å (4 O), In at 2.12 Å (6 O)", "Bader_charge_e": -1.27, "electron's_potential_energy_over_the_mean_at_O_eV": 0.85, "atoms_within_3.5_Å_of_it_xyz": "O 0.00 0.00 0.00; Zn -0.60 -1.63 -0.79; Zn -0.09 1.71 -0.86; In 1.68 -0.38 1.24; O -1.99 -2.18 0.68; O 2.65 -1.42 -0.37; O -1.99 1.70 -1.54; O 0.54 -1.62 2.59; O 2.87 1.36 0.36; O 1.30 1.71 -2.38; O -1.98 2.50 1.28; Ga -3.01 1.67 -0.01; O 0.44 -3.25 -1.06"}, "cell's_gap_eV": {"r²SCAN": 1.11, "HSE06": 2.15, "DD-PBE0": 2.91, "HISS": 3.1, "HSE06, relaxed": 2.23}, "calculated_static_permittivity_in_the_correction": 14.0, "charges": [{"charge": "+2", "starting_structures": "48, of which 5 shared their charge with a band, or had no bond to hold it", "it_is": "a peroxide ion", "bonds": ["O–O at 1.519 Å"], "its_anions": [{"atom": "O", "its_metals_(and_how_many_O_each_has)": "In at 2.17 Å (6 O), In at 2.29 Å (6 O), In at 2.37 Å (6 O)", "Bader_charge_e": -0.72}, {"atom": "O", "its_metals_(and_how_many_O_each_has)": "Zn at 1.99 Å (4 O), In at 2.18 Å (6 O)", "Bader_charge_e": -0.67}], "from_the_chosen_site_Å": 1.87, "film's_change": {"furthest_move": "O by 1.16 Å", "move_over_0.5_Å": "2 O and 1 Zn", "bonds_broken": "1 Zn–O", "bonds_made": "1 In–O and 1 Zn–O"}, "atoms_within_3.5_Å_xyz": "O 0.65 -0.39 0.01; O -0.65 0.39 -0.01; In 0.25 0.77 1.94; Zn -2.04 -0.92 -0.55; In 2.64 0.44 -0.20; In 0.84 -2.06 -1.67; O -1.00 -2.51 -0.86; O 1.30 2.37 0.91; O 0.19 -0.47 -2.86; Ga 0.66 1.30 -2.89; O -1.02 -0.44 3.10; O 2.64 -1.93 -0.50; O -0.17 2.72 -1.95; O 2.22 1.85 -1.75; O 2.11 0.14 2.76", "its_own_atoms'_wavenumbers_cm⁻¹": [807, 491, 424, 284, 277, 203], "formation_energy_eV": {"r²SCAN": 2.22, "HSE06": 2.52, "DD-PBE0": 3.19, "HISS": 3.43, "HSE06, relaxed": 2.64}, "of_which_the_images'_correction_in_r²SCAN_eV": 0.37}, {"charge": "+1", "starting_structures": "11", "atoms_with_at_least_0.1_of_the_hole's_spin": [{"atom": "O", "its_metals_(and_how_many_O_each_has)": "In at 2.06 Å (5 O), In at 2.21 Å (6 O), In at 2.26 Å (6 O)", "Bader_charge_e": -0.98, "spin": 0.49}, {"atom": "O", "its_metals_(and_how_many_O_each_has)": "Zn at 1.93 Å (4 O), Zn at 1.96 Å (4 O), In at 2.14 Å (6 O)", "Bader_charge_e": -1.1, "spin": 0.31, "from_the_first_Å": 2.68}, {"atom": "O", "its_metals_(and_how_many_O_each_has)": "In at 2.09 Å (6 O), In at 2.11 Å (6 O), In at 2.14 Å (5 O)", "Bader_charge_e": -1.22, "spin": 0.13, "from_the_first_Å": 2.63}], "from_the_chosen_site_Å": 2.93, "film's_change": {"furthest_move": "O by 0.41 Å"}, "atoms_within_3.5_Å_xyz": "O 0.00 0.00 0.00; In 1.67 1.19 -0.17; In -0.81 1.02 1.79; In -0.24 -1.58 -1.60; O 1.56 -2.02 -0.64; O -2.33 1.29 0.30; O 0.33 2.72 0.83; O -2.06 -1.94 -0.67; O -0.84 -0.04 -2.87; O 1.04 0.48 2.78; Zn -3.10 -0.34 -0.40; O 1.23 2.44 -1.84; Ga -0.36 1.74 -2.92", "formation_energy_eV": {"r²SCAN": 1.13, "HSE06": 1.57, "DD-PBE0": 1.92, "HISS": 2.11, "HSE06, relaxed": 1.59}, "of_which_the_images'_correction_in_r²SCAN_eV": 0.1, "the_hole_as_it_relaxed_in_HSE06_directly,_with_that_method's_lengths_and_spins": {"atoms_with_at_least_0.1_of_the_hole's_spin": [{"atom": "O", "its_metals_(and_how_many_O_each_has)": "In at 2.07 Å (5 O), In at 2.29 Å (6 O), In at 2.30 Å (6 O)", "spin": 0.73}, {"atom": "O", "its_metals_(and_how_many_O_each_has)": "In at 2.09 Å (6 O), In at 2.11 Å (6 O), In at 2.14 Å (5 O)", "spin": 0.14, "from_the_first_Å": 2.5}, {"atom": "O", "its_metals_(and_how_many_O_each_has)": "Zn at 1.93 Å (4 O), Zn at 1.94 Å (4 O), In at 2.09 Å (6 O)", "spin": 0.1, "from_the_first_Å": 2.78}], "from_the_chosen_site_Å": 3.06, "from_the_other_charges'_forms_Å": {"+2": 1.2}, "film's_change": {"furthest_move": "O by 0.44 Å"}, "formation_energy_eV": {"HSE06, relaxed": 1.59}}}], "between_the_charges'_forms_in_r²SCAN_Å": {"+2 and +1": 1.1}, "levels_from_the_conduction_edge_eV": {"(+2/0)": {"r²SCAN": -1.11, "HSE06": -1.26, "DD-PBE0": -1.59, "HISS": -1.72, "HSE06, relaxed": -1.32}, "(+2/+1)": {"r²SCAN": -1.09, "HSE06": -0.96, "DD-PBE0": -1.27, "HISS": -1.32, "HSE06, relaxed": -1.05}, "(+1/0)": {"r²SCAN": -1.13, "HSE06": -1.57, "DD-PBE0": -1.92, "HISS": -2.11, "HSE06, relaxed": -1.59}}, "those_levels_over_the_valence_edge_eV": {"(+2/0)": {"r²SCAN": 0.0, "HSE06": 0.89, "DD-PBE0": 1.31, "HISS": 1.38, "HSE06, relaxed": 0.9}, "(+2/+1)": {"r²SCAN": 0.02, "HSE06": 1.19, "DD-PBE0": 1.63, "HISS": 1.78, "HSE06, relaxed": 1.17}, "(+1/0)": {"r²SCAN": -0.02, "HSE06": 0.58, "DD-PBE0": 0.99, "HISS": 0.99, "HSE06, relaxed": 0.63}}, "correlation_energy_U,_the_second_electron's_level_less_the_first's_eV": {"r²SCAN": -0.04, "HSE06": -0.61, "DD-PBE0": -0.64, "HISS": -0.79, "HSE06, relaxed": -0.54}, "notes": ["In r²SCAN the level (+1/0) is under the valence edge, so that charge's holes would rather be in the band."], "note_on_the_runs": "A run of rough relaxations has up to four, with the time of all and the steps of the longest.", "run_times": ["rough r²SCAN relaxations of a search, in our DFT code, 26 runs (174 atoms): 73 to 3,392 s each on 4 vCPUs (AMD EPYC, Intel Xeon).", "relaxations with a learned potential, and not DFT (174 atoms): 7 s on one shared H100.", "r²SCAN relaxation and single point, in our DFT code, 3 runs (174 atoms): 216 to 490 s each on 8 vCPUs (AMD EPYC).", "single points in HSE06, DD-PBE0, HISS, with the search for lower states, in our DFT code, 2 runs (174 atoms): 51 to 136 s each on one H100.", "HSE06 relaxation and single point, in our DFT code, 3 runs (174 atoms): 25 to 65 s each on one H100.", "r²SCAN force constants by finite differences, in our DFT code, 2 runs (174 atoms): 662 to 769 s each on 8 vCPUs (Intel Xeon).", "rough r²SCAN relaxations of a search, in our DFT code (174 atoms): 61 s on 8 vCPUs (AMD EPYC).", "single points in HSE06, DD-PBE0, HISS, with the search for lower states, in our DFT code (174 atoms): 40 s on one H200.", "HSE06 relaxation and single point, in our DFT code (174 atoms): 30 s on one H200.", "single points in r²SCAN, HSE06, DD-PBE0, HISS, with the search for lower states, in our DFT code (174 atoms): 136 s on one H200.", "single points in HSE06, with the search for lower states, in our DFT code (174 atoms): 39 s on one H200."]}